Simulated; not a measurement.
{"formula": "TiFe6Ga", "space_group": "Cmmm", "property": "Bader charges", "method": {"name": "r²SCAN, with Bader's analysis of the density", "program": "our DFT code", "known_error": "In our tests on over 100 crystals, our DFT code's and VASP's mean charges of an element differed by 0.01 e in the median, and by about 0.3 e at most, in perchlorates, where our DFT code's match a calculation with all the electrons."}, "notes": ["Sites are numbered by element in the order of the structure's list, and are given only where an element's atoms differ by 0.05 e or more.", "A Bader charge is not an oxidation state: in a salt it's usually smaller, and in an alloy it also counts how the atoms share the space.", "Our own script averages the atoms' charges, and gives any maximum of the density on a bond between two like atoms of a non-metal or metalloid to those atoms.", "Electrons between the atoms, as in an electride, count as an atom's unless the density has a maximum there.", "The remaining notes are on the crystal's structure and ground state.", "r²SCAN puts the magnetic metals Cr, Fe and Co too low in energy beside many of their compounds, so one that has been made can seem unstable, most of all where that element is among its competing phases.", "r²SCAN can give a metal moments that are too large, or that the real one lacks, and can choose the wrong order."], "values": {"mean_charges_e": {"Ti": 1.2, "Fe": -0.17, "Ga": -0.2}, "charges_of_unlike_sites_e": {"Fe1": -0.22, "Fe2": -0.23, "Fe3": -0.04}, "mean_basin_volumes_Å3": {"Ti": 9.6, "Fe": 12.7, "Ga": 13.6}}, "structure": {"cell": {"a": 5.908, "b": 8.187, "c": 4.1}, "sites": [["Ti", "2a", 0, 0, 0], ["Fe", "4e", 0.25, 0.25, 0], ["Fe", "4h", 0.2478, 0, 0.5], ["Fe", "4j", 0, 0.2543, 0.5], ["Ga", "2b", 0.5, 0, 0]], "relaxed_in": "r²SCAN", "starting_structure": "a calculated one from the Alexandria database"}, "ground_state": {"method": "r²SCAN", "program": "our DFT code", "energy_above_hull_meV_per_atom": 33, "magnetic_order": "ferrimagnetic"}, "run_times": {"this_property": ["Our DFT code, r²SCAN single point with Bader charges (8 atoms, 864 k-points, spin-polarised): 24 s on 16 vCPUs (Intel Xeon)."]}}